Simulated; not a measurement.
{"title": "C₂H₅* + H* → C₂H₆(g), at two neighbouring top atoms (N–C₂H₅ and N–H) on otherwise H-covered GaN(000-1)", "sort": "recombinative desorption", "process": "epitaxy on GaN from the vapour, or its doping, pretreatment or contamination", "equation": "C₂H₅* + H* → C₂H₆(g)", "surface": "H-covered GaN(000-1): the face that ends in N. Three top atoms in four bear H, except at the reacting site. The site is two neighbouring top atoms (N and N), of which the first bears C₂H₅ and the second H. In the equation, * marks a group on the surface.", "series": [{"series": "recombinative desorption, as the reaction changes (crystal: GaN; face: (000-1); cover of the other sites: H; site: two neighbouring top atoms)", "what_changes": "the reaction", "here": "C₂H₅* + H* → C₂H₆(g), at two neighbouring top atoms (N–C₂H₅ and N–H), with one top atom in four uncovered"}, {"series": "recombinative desorption, as the face changes (reaction: C₂H₅* + H* → C₂H₆(g); crystal: GaN; cover of the other sites: H)", "what_changes": "the face", "here": "(000-1), at two neighbouring top atoms (N–C₂H₅ and N–H), with one top atom in four uncovered"}, {"series": "recombinative desorption, as the crystal changes (reaction: C₂H₅* + H* → C₂H₆(g); face: (000-1); cover of the other sites: H; at two neighbouring top atoms (N–C₂H₅ and N–H), with one top atom in four uncovered)", "what_changes": "the crystal", "here": "GaN"}], "method": {"slab": "The slab has 8 atomic layers, and was built at the bulk's r²SCAN+rVV10 lattice constants. Its lowest two layers are held, as is the underside's ending of H on three dangling bonds in four and NH₃ on the fourth. The top's reconstruction and cover were chosen, and weren't tested against others. For this record DFT relaxed all but the 45 held atoms of the slab's 132 (Ga₄₈C₂H₃₁N₅₁), in a periodic cell of 11.01 by 11.01 Å at 120° (1.05 nm²) that is 27.5 Å high.", "dft": "Plane-wave PAW DFT in our DFT code, with a cutoff of 510 eV (around which the plane waves fade out), a 2×2 mesh of k-points shifted from Γ by 0.5 and 0.5 of a step, Gaussian smearing of 0.02 eV and a dipole correction. Each gas is one molecule in a box, at the same cutoff. Structures were converged on r²SCAN+rVV10's own forces, to 0.03 eV/Å unless a doubt says otherwise, by our optimiser, in which a learned potential only chooses the next point. Each energy is then a single point with a search for lower electronic states, magnetic ones included. The values in HSE06-D3(BJ), rev-vdW-DF2 and RPBE are such single points on r²SCAN+rVV10's structures, and not those methods' own minima or saddles. RPBE has no dispersion term, so can put a state that dispersion binds, as it does a large adsorbed molecule, far too high. The values on a finer k-mesh are single points on the same structures.", "search": "Paths were searched with the potential PET-MAD (PET-MAD-S 1.6, learned from r²SCAN without spin), with D3(BJ) added. From 1 choice of reacting atoms it relaxed 100 poses with the bonds half made, tried to climb from 6 of them to saddles, and drove the bonds from 26 other starts, and found 5 paths, repeats included. 2 of the lowest paths were then tried in DFT. The record gives one that runs downhill from the gas if there is one, and otherwise the lowest, preferring those without side reactions. Each saddle has a negative curvature in DFT, and was followed down on both sides. A lower path, or another reaction altogether, may exist.", "zero_point_terms": "They are harmonic, from the vibrations of 15 atoms at and around the reacting bonds, with all the others held. Each is for r²SCAN+rVV10's own states, and needn't suit a method whose value is between others.", "warnings": "The optimiser's points go through the program's interface for dynamics, which can warn of a trajectory's energy whenever the search jumps to an unrelated structure. A real change of electronic state at a given structure shows against its single point, and is then listed as a doubt."}, "known_errors": ["This sort of step missed our check against measurements. Against 6 measured barriers to the desorption of H₂ from Si, Ge and diamond, and of HCl and HBr from Ge, with zero-point terms added and the lowest of our mechanisms for each, r²SCAN+rVV10 was off by 0.33 eV on average (15% of their mean size), and too high in 4. On the same structures the error was 0.34 eV (15%) in HSE06-D3(BJ), 0.43 eV (19%) in rev-vdW-DF2, 0.49 eV (21%) in RPBE. Of 8 differences over 0.3 eV between those cases, r²SCAN+rVV10 had the right sign in 8, and was off by 0.63 eV (39%) on average. Most of the references rest on desorption peaks with an assumed prefactor, and are uncertain by about 15%. The largest misses, on diamond, are each for one mechanism. ", "In 94 random steps of this kind, a second search with two to four times the tries found a path more than 0.1 eV lower, or one with no barrier, in 6, where barriers averaged 1.0 eV. Six slower ones hadn't ended, and neither search can find a mechanism that wasn't among its routes.", "On our structures, mostly of non-metals, VASP's single points repeated 133 of r²SCAN+rVV10's barriers to 0.008 eV on average (1% of their mean size), and 159 reaction energies to 0.012 eV (1%). A finer k-mesh moved such values by under 0.01 eV on average (under 1%), and by 0.17 eV at most.", "Energies are electronic ones, extrapolated to no smearing, with no zero-point, thermal or entropy terms and no spin–orbit coupling. They hold for this slab and coverage, and the slab's size wasn't varied for this case."], "doubts": ["Some of these results are doubtful; see the notes after them."], "reacting_bonds": {"site_and_mechanism": "the two groups join and leave", "bonds_to_form": ["C126–H125"], "bonds_to_break": ["N5–C126", "N3–H125"]}, "outcome": "One saddle was found on the path.", "values": [{"quantity": "barrier", "definition": "The energy of the saddle less that of the surface before the step.", "eV": {"r²SCAN+rVV10": 3.81, "HSE06-D3(BJ)": 4.14, "rev-vdW-DF2": 3.86, "RPBE": 3.51, "r²SCAN+rVV10 on a finer k-mesh": 3.81}, "agreement": "The slab's 3 methods with dispersion span 0.33 eV, or 9% of r²SCAN+rVV10's value.", "zero_point_term_to_add_eV": {"r²SCAN+rVV10": -0.29}}, {"quantity": "reverse barrier", "definition": "The energy of the saddle less that of the path's end.", "eV": {"r²SCAN+rVV10": 0.26, "HSE06-D3(BJ)": 0.27, "rev-vdW-DF2": 0.19, "RPBE": 0.33, "r²SCAN+rVV10 on a finer k-mesh": 0.26}, "agreement": "The slab's 3 methods with dispersion span 0.08 eV, or 31% of r²SCAN+rVV10's value.", "zero_point_term_to_add_eV": {"r²SCAN+rVV10": -0.15}}, {"quantity": "largest rise", "definition": "Each method's own largest rise from one state to a later one, between the reactants and the products, among the states that it calculated. In r²SCAN+rVV10 it's from the surface before the step to the products apart.", "eV": {"r²SCAN+rVV10": 3.83, "HSE06-D3(BJ)": 4.2, "rev-vdW-DF2": 3.92, "RPBE": 3.51, "r²SCAN+rVV10 on a finer k-mesh": 3.83}, "agreement": "The slab's 3 methods with dispersion span 0.37 eV, or 10% of r²SCAN+rVV10's value.", "zero_point_term_to_add_eV": {"r²SCAN+rVV10": -0.15}}, {"quantity": "reaction energy", "definition": "The energy of the products apart less that of the surface before the step. It's negative where the step releases energy. The surface after is the lowest of 2 relaxed forms.", "eV": {"r²SCAN+rVV10": 3.83, "HSE06-D3(BJ)": 4.2, "rev-vdW-DF2": 3.92, "RPBE": 3.04, "r²SCAN+rVV10 on a finer k-mesh": 3.83}, "agreement": "The slab's 3 methods with dispersion agree on the sign, and span 0.37 eV, or 10% of r²SCAN+rVV10's value. RPBE, without dispersion, has the same sign as r²SCAN+rVV10.", "zero_point_term_to_add_eV": {"r²SCAN+rVV10": -0.15}}, {"quantity": "reaction energy before anything leaves", "definition": "The energy of the path's end less that of the surface before the step.", "eV": {"r²SCAN+rVV10": 3.55, "HSE06-D3(BJ)": 3.87, "rev-vdW-DF2": 3.68, "RPBE": 3.18, "r²SCAN+rVV10 on a finer k-mesh": 3.55}, "agreement": "The slab's 3 methods with dispersion agree on the sign, and span 0.32 eV, or 9% of r²SCAN+rVV10's value. RPBE, without dispersion, has the same sign as r²SCAN+rVV10.", "zero_point_term_to_add_eV": {"r²SCAN+rVV10": -0.14}}, {"quantity": "desorption energy of what leaves", "definition": "The energy of the products apart less that of the path's end. It includes the surface's relaxation afterwards, and no barrier to it was searched for.", "eV": {"r²SCAN+rVV10": 0.28, "HSE06-D3(BJ)": 0.33, "rev-vdW-DF2": 0.24, "RPBE": -0.14, "r²SCAN+rVV10 on a finer k-mesh": 0.28}, "agreement": "The slab's 3 methods with dispersion agree on the sign, and span 0.09 eV, or 32% of r²SCAN+rVV10's value. RPBE, without dispersion, has the opposite sign to r²SCAN+rVV10.", "zero_point_term_to_add_eV": {"r²SCAN+rVV10": -0.02}}], "rate_constants": {"about": "log₁₀ of rates in s⁻¹ over one saddle at one site, by harmonic transition-state theory. Each takes its method's energies, and r²SCAN+rVV10's quantum vibrations of the atoms that the zero-point terms cover, with those under 50 cm⁻¹ raised to that. The spread is that of the methods with dispersion. It isn't the whole error, since tunnelling, other paths, anharmonic motion and the other atoms' entropy are left out. None is given where a barrier is too low for the theory, or from a molecule that the method binds by under 3kT. They haven't been checked against measurements, and aren't rates of growth or etching.", "tables": [{"of": "From the surface before the step over the saddle.", "rates": [{"celsius": 700, "log10_per_second": {"r²SCAN+rVV10": -3.0, "HSE06-D3(BJ)": -4.7, "rev-vdW-DF2": -3.3, "RPBE": -1.5}, "spread_in_decades": 1.7}, {"celsius": 900, "log10_per_second": {"r²SCAN+rVV10": 0.2, "HSE06-D3(BJ)": -1.2, "rev-vdW-DF2": 0.0, "RPBE": 1.5}, "spread_in_decades": 1.4}, {"celsius": 1100, "log10_per_second": {"r²SCAN+rVV10": 2.5, "HSE06-D3(BJ)": 1.3, "rev-vdW-DF2": 2.3, "RPBE": 3.6}, "spread_in_decades": 1.2}]}, {"of": "Backwards from the path's end over the saddle. The molecule can desorb instead, so this doesn't rank gases by how readily they react.", "rates": [{"celsius": 700, "log10_per_second": {"r²SCAN+rVV10": 11.4, "HSE06-D3(BJ)": 11.4, "rev-vdW-DF2": null, "RPBE": null}}, {"celsius": 900, "log10_per_second": {"r²SCAN+rVV10": null, "HSE06-D3(BJ)": 11.5, "rev-vdW-DF2": null, "RPBE": null}}]}]}, "notes": ["rev-vdW-DF2's values are less sure, since the program warned of the saddle (changed order).", "RPBE's values are less sure, since the program warned of the saddle (changed order)."], "states": {"about": "All of these are r²SCAN+rVV10's, unless a key names another method. An atom's number is its place in the cell, and a bonded neighbour is any atom within about 1.3 times the sum of the covalent radii, which at a saddle can be a mere contact. Energies count from the surface before the step, with any arriving gas far away. An imaginary wavenumber is from DFT's curvature along a direction that the optimiser's model gave, so its size is a lower limit. Atoms' moments are Hirshfeld's. A slab's gap and edges are those of the whole thin slab at its k-points, surface states and underside included, so they aren't the material's own. Those points omit Γ, so they can overstate even the slab's gap, and serve only to compare states. Where a molecule has no bound empty level, its LUMO is a state of its box. The dipole is the whole cell's, and is positive where its positive end is on top.", "in_order": [{"state": "the surface before the step", "is": "a minimum", "energy_eV": 0.0, "lengths_Å": {"C126–H125": 3.03, "N5–C126": 1.49, "N3–H125": 1.02}, "bonded_neighbours_Å": {"N3": "H125 1.02, Ga14 1.94, Ga17 1.96, Ga15 1.96", "N5": "C126 1.49, Ga18 1.95, Ga19 1.97, Ga15 1.98", "H125": "N3 1.02", "C126": "H132 1.10, H131 1.10, N5 1.49, C127 1.52"}, "bader_charges_e": {"N3": -1.47, "N5": -1.42, "H125": 0.35, "C126": 0.35}, "gap_eV": {"r²SCAN+rVV10": 3.14, "HSE06-D3(BJ)": 3.91}, "band_edges_from_the_vacuum_eV": {"r²SCAN+rVV10": {"highest_filled": -4.43, "lowest_empty": -1.29}, "HSE06-D3(BJ)": {"highest_filled": -4.95, "lowest_empty": -1.04}}, "dipole_e_Å": 0.13}, {"state": "the path's start", "is": "a minimum", "energy_eV": 0.0, "lengths_Å": {"C126–H125": 3.22, "N5–C126": 1.49, "N3–H125": 1.02}}, {"state": "the saddle", "is": "a saddle", "energy_eV": 3.81, "lengths_Å": {"C126–H125": 1.26, "N5–C126": 4.01, "N3–H125": 1.35}, "angles_deg": {"N5–C126–H125": 55, "N3–H125–C126": 174}, "imaginary_wavenumber_per_cm": 1225, "bonded_neighbours_Å": {"N3": "H125 1.35, Ga14 1.92, Ga15 1.94, Ga17 1.94", "N5": "Ga18 1.91, Ga15 1.92, Ga19 1.93", "H125": "C126 1.26, N3 1.35", "C126": "H132 1.09, H131 1.09, H125 1.26, C127 1.50"}, "bader_charges_e": {"N3": -1.35, "N5": -1.24, "H125": 0.23, "C126": -0.08}, "moments_muB": {"cell": -2.0, "N5": -0.72, "N3": -0.43, "C126": -0.31}, "gap_eV": {"r²SCAN+rVV10": 0.77, "HSE06-D3(BJ)": 1.69}, "dipole_e_Å": 0.08}, {"state": "the path's end", "is": "a minimum", "energy_eV": 3.55, "lengths_Å": {"C126–H125": 1.09, "N5–C126": 4.82, "N3–H125": 2.81}, "bonded_neighbours_Å": {"N3": "Ga14 1.91, Ga15 1.92, Ga17 1.92", "N5": "Ga18 1.91, Ga15 1.92, Ga19 1.92", "H125": "C126 1.09", "C126": "H132 1.09, H125 1.09, H131 1.09, C127 1.52"}, "bader_charges_e": {"N3": -1.23, "N5": -1.24, "H125": 0.01, "C126": 0.04}, "moments_muB": {"cell": 2.0, "N5": 0.73, "N3": 0.72}, "gap_eV": {"r²SCAN+rVV10": 0.75, "HSE06-D3(BJ)": 1.66}, "dipole_e_Å": -0.08}, {"state": "the surface after the step", "is": "a minimum", "bonded_neighbours_Å": {"N3": "Ga14 1.91, Ga15 1.92, Ga17 1.92", "N5": "Ga18 1.91, Ga15 1.92, Ga19 1.93"}, "bader_charges_e": {"N3": -1.24, "N5": -1.24}, "moments_muB": {"cell": 2.0, "N3": 0.73, "N5": 0.73}, "gap_eV": {"r²SCAN+rVV10": 0.74, "HSE06-D3(BJ)": 1.64}, "band_edges_from_the_vacuum_eV": {"r²SCAN+rVV10": {"highest_filled": -4.74, "lowest_empty": -4.0}, "HSE06-D3(BJ)": {"highest_filled": -5.21, "lowest_empty": -3.57}}, "dipole_e_Å": -0.07}, {"state": "the leaving gas", "is": "a molecule of C₂H₆", "lengths_Å": {"C126–H125": 1.09}, "bonded_neighbours_Å": {"H125": "C126 1.09", "C126": "H131 1.09, H132 1.09, H125 1.09, C127 1.52"}, "bader_charges_e": {"H125": -0.02, "C126": 0.06}, "homo_lumo_gap_eV": {"r²SCAN+rVV10": 8.37, "HSE06-D3(BJ)": 8.77}}]}, "structures": {"about": "Positions in Å of the reacting groups and the atoms that hold them, with the vacuum along +z. The slab is periodic in its plane, so two bonded atoms may be printed a cell apart. The minima and saddles are r²SCAN+rVV10's.", "the path's start": "N3 -0.91 1.59 16.64; N5 1.82 3.19 16.73; Ga14 -1.83 0.00 16.01; Ga15 0.96 1.54 16.07; Ga17 -1.91 3.18 16.06; Ga18 3.65 3.18 16.05; Ga19 0.96 4.82 16.03; H125 -0.94 1.56 17.66; C126 1.69 3.33 18.21; C127 2.54 2.40 19.06; H128 2.22 2.47 20.10; H129 2.42 1.36 18.73; H130 3.59 2.67 19.02; H131 1.92 4.37 18.48; H132 0.64 3.18 18.47", "the saddle": "N3 -0.92 1.59 16.56; N5 1.82 3.18 16.45; Ga14 -1.84 -0.01 16.02; Ga15 0.95 1.51 16.07; Ga17 -1.91 3.18 16.06; Ga18 3.68 3.18 16.01; Ga19 0.94 4.85 16.07; H125 -0.90 1.63 17.91; C126 -0.75 1.71 19.16; C127 -0.34 0.35 19.66; H128 -0.05 0.40 20.71; H129 -1.16 -0.36 19.59; H130 0.51 -0.03 19.09; H131 0.03 2.47 19.24; H132 -1.71 2.08 19.51", "the path's end": "N3 -0.92 1.59 16.44; N5 1.83 3.18 16.45; Ga14 -1.85 -0.02 16.01; Ga15 0.97 1.51 16.08; Ga17 -1.92 3.20 16.06; Ga18 3.69 3.18 16.01; Ga19 0.94 4.85 16.07; H125 -2.18 2.27 18.86; C126 -1.53 2.03 19.71; C127 -1.01 0.60 19.64; H128 -0.44 0.35 20.54; H129 -1.83 -0.12 19.56; H130 -0.34 0.46 18.79; H131 -0.71 2.75 19.71; H132 -2.12 2.20 20.62"}, "notes_on_the_results": {"doubts": ["The total spin changes between the path's start and the saddle. The crossing between the spin states wasn't calculated, and may lie higher or slow the step.", "The program warned of the electronic state or energy of the saddle (changed spin).", "The program warned of the electronic state or energy of the path's end (changed order)."]}, "run_times": ["relaxations with the learned potential PET-MAD and D3(BJ) (132 atoms): 87 s on 8 vCPUs (AMD EPYC).", "search for the step's paths with the learned potential PET-MAD and D3(BJ) (132 atoms): 7,282 s on 16 vCPUs (AMD EPYC).", "r²SCAN+rVV10 relaxation in our DFT code, with the learned potential PET-MAD choosing the steps, 4 runs (124 to 132 atoms): 65 to 579 s each on 16 vCPUs (AMD EPYC, Intel Xeon).", "r²SCAN+rVV10 single point in our DFT code, with a search for lower electronic states, 11 runs (124 to 132 atoms): 121 to 800 s each on 16 vCPUs (AMD EPYC, Intel Xeon, Intel Xeon 6975P-C).", "r²SCAN+rVV10 search for saddles and their ends in our DFT code, with the learned potential PET-MAD choosing the steps, 2 runs (132 atoms): 1,834 to 11,739 s each on 16 vCPUs (Intel Xeon).", "r²SCAN+rVV10 relaxation of a molecule in our DFT code, with the learned potential PET-MAD choosing the steps (8 atoms): 42 s on 8 vCPUs (Intel Xeon).", "r²SCAN+rVV10 single point of a molecule in our DFT code, with a search for lower electronic states, 2 runs (8 atoms): 26 to 48 s each on 8 vCPUs (AMD EPYC 9755, Intel Xeon).", "rev-vdW-DF2 single point of a molecule in our DFT code, with a search for lower electronic states (8 atoms): 26 s on 8 vCPUs (Intel Xeon).", "RPBE single point of a molecule in our DFT code, with a search for lower electronic states (8 atoms): 17 s on 8 vCPUs (Intel Xeon).", "HSE06-D3(BJ) single point of a molecule in our DFT code, with a search for lower electronic states (8 atoms): 65 s on 8 vCPUs (Intel Xeon).", "rev-vdW-DF2 single point in our DFT code, with a search for lower electronic states (132 atoms): 182 s on 16 vCPUs (Intel Xeon).", "RPBE single point in our DFT code, with a search for lower electronic states (132 atoms): 228 s on 16 vCPUs (Intel Xeon).", "HSE06-D3(BJ) single point in our DFT code, with a search for lower electronic states (132 atoms): 25 s on one H100.", "r²SCAN+rVV10 single point in our DFT code, with a search for lower electronic states (132 atoms): 416 s on 32 vCPUs (Intel Xeon).", "rev-vdW-DF2 single points on 3 structures in our DFT code, with a search for lower electronic states (132 atoms): 868 s on 16 vCPUs (AMD EPYC).", "RPBE single points on 3 structures in our DFT code, with a search for lower electronic states (132 atoms): 670 s on 16 vCPUs (AMD EPYC).", "HSE06-D3(BJ) single points on 3 structures in our DFT code, with a search for lower electronic states (132 atoms): 77 s on one H100.", "r²SCAN+rVV10 single points on 3 structures in our DFT code, with a search for lower electronic states (132 atoms): 1,783 s on 32 vCPUs (AMD EPYC).", "r²SCAN+rVV10 force constants by finite differences in our DFT code, 4 runs (124 to 132 atoms): 1,904 to 10,913 s each on 16 vCPUs (AMD EPYC, Intel Xeon).", "r²SCAN+rVV10 force constants by finite differences in our DFT code (8 atoms): 344 s on 8 vCPUs (Intel Xeon)."]}